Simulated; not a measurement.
{"subject": "A step of wet etching: the Si–P bond of Si(OH)₃–PH₂, attacked in water by water, with 3 further water molecules", "context": "The cluster is a free molecule that stands for one site of phosphorus-doped silicon, with no lattice to hold it. The etchant is met in rinses and every aqueous bath. Clusters and etchants are crossed systematically, so this needn't be a workable etch, and one step's rate isn't a film's etch rate.", "cluster_smiles": "O[Si:1](O)(O)[PH2:2]", "etchant_smiles": "[OH2:3]", "numbered_atoms": "1 is the centre, 2 leaves it, and 3 or an atom like it attacks. Protons on N, O, S and halogens are free to move, so the names are of the starting forms.", "total_charge": 0, "method": {"search": "A learned potential (OrbMol-v2), with a correction for the solvent that we fitted to DFT, searched at random for the complexes, intermediates and saddles, with protons passing directly or by way of the other molecules. It kept only paths on which the named etchant breaks the named bond, though a water may bind the centre too, and which leave the cluster's other bonds whole. So an attack by another of the molecules, on another bond or on a capping group may be faster. Most of that search ran on a quicker network that we taught to copy the potential, which then refined the lowest. All structures are closed shells, so no path by way of radicals, or of the solid's own electrons and holes, was searched.", "structures_and_vibrations": "B3LYP-D4 in PySCF, in a C-PCM continuum of water with SMD's radii (but at least 2 Å for metals), then converged the lowest candidates, followed each saddle downhill to both its ends by relaxations in short steps, and gave the vibrations, by differences of its forces. Its basis is def2-SVP on H to F, and def2-TZVP on heavier atoms without the main groups' f functions, with diffuse functions on N, chalcogens and halogens. Every structure, vibration and energy here is from DFT or beyond. ", "energies": "Final energies are single points by PySCF, in the def2-TZVPD basis with density fitting, in SMD's continuum of water at 25 °C, with SMD18's radii for Br and I and at least 2 Å for each metal. Elements past Kr have def2's scalar-relativistic core potentials, and there is no other relativity, no spin–orbit coupling and no counterpoise correction. The second continuum is C-PCM, with 1.2 times the van der Waals radii (1.32 Å for H, and at least 2.4 Å for metals) and no surface tensions. The values in a vacuum are on the same structures. There most ions with two or more negative charges don't bind their last electrons, which only the basis holds in. CCSD(T) is a composite estimate of its basis limit in a vacuum, with ωB97M-V's solvation energy added: Hartree–Fock in quadruple zeta, MP2's correlation extrapolated from triple and quadruple zeta (both by PySCF), and Psi4's DLPNO-CCSD(T) less its local MP2 in triple zeta, with its normal cut-offs, but for a tight one on pairs and looser ones on triples. The bases are jun-cc-pV(n+d)Z for H, B to F and Al to Cl, cc-pwCVnZ for the d block, and aug-cc-pwCVnZ less its highest diffuse shell for the heavier p block, with core potentials from Cu on. The d block's outer cores and the heavier p block's d shells are correlated, and other cores are frozen. On 14 small reactions of ours, the local approximation was 0.014 eV (0.6% of their mean size) from canonical CCSD(T) on average, and at most 0.04 eV (3%), and bound every complex a little too weakly.", "charges_and_bond_orders": "Charges, Wiberg's bond orders (both in intrinsic atomic orbitals) and frontier levels are ωB97M-V's in SMD. Atoms are numbered by their lines in that point's own structure, and angles are in degrees.", "free_energies": "A free energy adds to each method's energy the zero-point and thermal terms of a rigid rotor and harmonic oscillator, with Grimme's free-rotor entropy for soft modes, at 1 mol/L. Each state is the lowest arrangement that was found for it, with no symmetry number or entropy of conformers, so values are for one bond. Changes of conformer and of hydrogen bonds, the moves of protons away from an intermediate's centre or within the reactants' and products' complexes, and a metal's uptake of water are all taken to be fast.", "barriers_and_rates": "The barrier is the largest rise in free energy along the path, from the separate reactants, their complex, or any intermediate that is reached before that rise's top. B3LYP-D4, with estimated thermal terms, judges which minima off the path are so reached. But where such a minimum seemed deep enough to raise the barrier, and its way in lay within about 30 kJ/mol of that top, ωB97M-V at 25 °C settles it for all methods. Every method's barrier is along the path that is lowest by ωB97M-V, which needn't be its own lowest. Rates are Eyring's, with no tunnelling or recrossing. The continuum is that of pure water at 25 °C at every temperature, which is a rough stand-in for a hot or concentrated bath, and its own entropy is counted in the energy. Bringing molecules together costs a gas's entropy here, so a barrier from the separate reactants probably grows too fast with temperature, by roughly 15 kJ/mol in 100 K, and these rates give no reliable activation energy."}, "known_errors": "These calculations missed their check against measurements, in every method. On 31 measured rates of molecules in water, ωB97M-V's barriers are 13 kJ/mol (17%) off on average, which is over a hundredfold in rate. It orders 49 of 53 clearly different pairs of molecules' rates rightly, but its differences are about as far off as the measured ones are large. Against 19 etch rates of Si, Ge and their compounds, each taken as one site's barrier, it's 27 kJ/mol (30%) off, and orders only 16 of 21 clear pairs rightly, so it doesn't predict selectivities. Its 22 activation energies are 30 kJ/mol (51%) too low on average. No molecule tested an oxidation, fluoride's attack on Si, or any bond of Si or Ge but Si–O, and nothing tested HfO₂, ZrO₂, a low-k film or any III–V compound but AlN. In our own tests, three new searches in place of the one, with an earlier and less thorough way of following them up, moved 102 barriers by 4 kJ/mol (6%) on average, 13 of them by over 10, and by at most 26. Converging and vibrating the structures again in a triple-zeta basis on every atom moved 21 smaller cases' barriers by 1.2 kJ/mol (1.4%) on average, and by at most 4. The forces leave out the grid's response. Adding it, on a finer grid, moved 34 structures' free energies by 0.3 kJ/mol on average (0.4% of a typical barrier), and by at most 3.", "separate_reactants": {"about": "The zero of every level is the cluster alone at 1 mol/L, and the etchant together with its waters at 13.8 mol/L, which is pure water's 55.3 shared among such clusters, each in the continuum.", "cluster": {"centre": "Si2", "centre's_charge": 1.67, "centre's_neighbours": [{"atoms": "Si2–P5", "group": "PH₂, which leaves", "length_ang": 2.25, "bond_order": 0.91, "charge": -0.21}, {"atoms": "Si2–O1", "group": "OH", "length_ang": 1.644, "bond_order": 0.74, "charge": -0.92, "hydrogen_bonds_accepted": 0, "angle_from_the_leaving_atom": 110}, {"atoms": "Si2–O3", "group": "OH", "length_ang": 1.647, "bond_order": 0.73, "charge": -0.92, "hydrogen_bonds_accepted": 0, "angle_from_the_leaving_atom": 109}, {"atoms": "Si2–O4", "group": "OH", "length_ang": 1.64, "bond_order": 0.75, "charge": -0.91, "hydrogen_bonds_accepted": 0, "angle_from_the_leaving_atom": 117}], "highest_filled_eV": -9.519, "lowest_empty_eV": 0.674}, "etchant_with_its_waters": {"molecules": "4 H₂O", "highest_filled_eV": -11.552}}, "mechanism": "associative: the centre takes a new group, and the bond breaks afterwards", "lowest_path_found": [{"point": "the reactants' complex", "molecules": "SiH₅PO₃ + 4 H₂O", "free_energy_at_25_C_kJ_per_mol": {"ωB97M-V": 12.6, "PBE0-D3(BJ)": 6.4, "r²SCAN-D4": 6.6, "LC-ωPBE-D3(BJ)": 12.9, "CCSD(T)": 14.4, "ωB97M-V in C-PCM": 12.3}, "energy_without_thermal_terms_by_ωB97M-V_kJ_per_mol": -41.4, "centre": "Si2", "centre's_charge": 1.67, "centre's_neighbours": [{"atoms": "Si2–P5", "group": "PH₂, which leaves", "length_ang": 2.259, "bond_order": 0.87, "charge": -0.23}, {"atoms": "Si2–O1", "group": "OH", "length_ang": 1.646, "bond_order": 0.74, "charge": -0.91, "hydrogen_bonds_accepted": 0, "angle_from_the_leaving_atom": 115}, {"atoms": "Si2–O3", "group": "OH", "length_ang": 1.637, "bond_order": 0.76, "charge": -0.94, "hydrogen_bonds_accepted": 0, "angle_from_the_leaving_atom": 108}, {"atoms": "Si2–O4", "group": "OH", "length_ang": 1.634, "bond_order": 0.76, "charge": -0.94, "hydrogen_bonds_accepted": 0, "angle_from_the_leaving_atom": 110}]}, {"point": "saddle 1", "what": "Between the two ends of its descents, Si2–O9 forms.", "unstable_mode_per_cm": "124i", "that_mode_mostly_changes": ["Si2–O9"], "free_energy_at_25_C_kJ_per_mol": {"ωB97M-V": 53.9, "PBE0-D3(BJ)": 60.0, "r²SCAN-D4": 55.0, "LC-ωPBE-D3(BJ)": 59.9, "CCSD(T)": 58.4, "ωB97M-V in C-PCM": 54.7}, "energy_without_thermal_terms_by_ωB97M-V_kJ_per_mol": -0.8, "centre": "Si2", "centre's_charge": 1.62, "centre's_neighbours": [{"atoms": "Si2–P5", "group": "PH₂, which leaves", "length_ang": 2.256, "bond_order": 0.9, "charge": -0.19}, {"atoms": "Si2–O1", "group": "OH", "length_ang": 1.688, "bond_order": 0.68, "charge": -0.94, "hydrogen_bonds_accepted": 0, "angle_from_the_leaving_atom": 102}, {"atoms": "Si2–O3", "group": "OH", "length_ang": 1.658, "bond_order": 0.73, "charge": -0.92, "hydrogen_bonds_accepted": 0, "angle_from_the_leaving_atom": 117}, {"atoms": "Si2–O4", "group": "OH", "length_ang": 1.674, "bond_order": 0.69, "charge": -0.88, "hydrogen_bonds_accepted": 1, "angle_from_the_leaving_atom": 118}, {"atoms": "Si2–O9", "group": "OH₂", "length_ang": 2.353, "bond_order": 0.19, "charge": -0.76, "hydrogen_bonds_accepted": 0, "angle_from_the_leaving_atom": 79}]}, {"point": "intermediate 1", "what": "an adduct", "molecules": "SiH₇PO₄ + 3 H₂O", "free_energy_at_25_C_kJ_per_mol": {"ωB97M-V": 50.8, "PBE0-D3(BJ)": 53.6, "r²SCAN-D4": 49.4, "LC-ωPBE-D3(BJ)": 51.8, "CCSD(T)": 54.9, "ωB97M-V in C-PCM": 53.0}, "energy_without_thermal_terms_by_ωB97M-V_kJ_per_mol": 0.1, "centre": "Si2", "centre's_charge": 1.61, "centre's_neighbours": [{"atoms": "Si2–P5", "group": "PH₂, which leaves", "length_ang": 2.278, "bond_order": 0.87, "charge": -0.23}, {"atoms": "Si2–O1", "group": "OH", "length_ang": 1.688, "bond_order": 0.67, "charge": -0.88, "hydrogen_bonds_accepted": 1, "angle_from_the_leaving_atom": 117}, {"atoms": "Si2–O3", "group": "OH", "length_ang": 1.675, "bond_order": 0.71, "charge": -0.92, "hydrogen_bonds_accepted": 0, "angle_from_the_leaving_atom": 122}, {"atoms": "Si2–O4", "group": "OH", "length_ang": 1.727, "bond_order": 0.62, "charge": -0.95, "hydrogen_bonds_accepted": 0, "angle_from_the_leaving_atom": 97}, {"atoms": "Si2–O7", "group": "OH₂", "length_ang": 1.99, "bond_order": 0.34, "charge": -0.73, "hydrogen_bonds_accepted": 0, "angle_from_the_leaving_atom": 85}], "imaginary_modes_counted_as_real_per_cm": ["26i"]}, {"point": "saddle 2", "what": "Between the two ends of its descents, Si2–P5 breaks and H17 moves from O4 to O8.", "unstable_mode_per_cm": "151i", "that_mode_mostly_changes": ["Si2–P5"], "free_energy_at_25_C_kJ_per_mol": {"ωB97M-V": 86.9, "PBE0-D3(BJ)": 83.0, "r²SCAN-D4": 77.6, "LC-ωPBE-D3(BJ)": 95.8, "CCSD(T)": 94.9, "ωB97M-V in C-PCM": 93.7}, "energy_without_thermal_terms_by_ωB97M-V_kJ_per_mol": 27.5, "centre": "Si2", "centre's_charge": 1.83, "centre's_neighbours": [{"atoms": "Si2–P5", "group": "PH₂, which leaves", "length_ang": 2.98, "bond_order": 0.31, "charge": -0.62}, {"atoms": "Si2–O1", "group": "OH", "length_ang": 1.65, "bond_order": 0.75, "charge": -0.91, "hydrogen_bonds_accepted": 0, "angle_from_the_leaving_atom": 84}, {"atoms": "Si2–O3", "group": "OH", "length_ang": 1.666, "bond_order": 0.7, "charge": -0.88, "hydrogen_bonds_accepted": 1, "angle_from_the_leaving_atom": 83}, {"atoms": "Si2–O4", "group": "OH", "length_ang": 1.697, "bond_order": 0.62, "charge": -0.87, "hydrogen_bonds_accepted": 1, "angle_from_the_leaving_atom": 176}, {"atoms": "Si2–O7", "group": "OH", "length_ang": 1.662, "bond_order": 0.71, "charge": -0.88, "hydrogen_bonds_accepted": 1, "angle_from_the_leaving_atom": 82}], "other_changing_bonds": [{"atoms": "O4–H17", "length_ang": 1.562, "bond_order": 0.17}, {"atoms": "O8–H17", "length_ang": 1.024, "bond_order": 0.66}]}, {"point": "intermediate 2", "what": "an intermediate with the bond broken and a new group on the centre", "molecules": "SiH₄O₄ + H₂P⁻ + H₃O⁺ + 2 H₂O", "free_energy_at_25_C_kJ_per_mol": {"ωB97M-V": 59.7, "PBE0-D3(BJ)": 51.3, "r²SCAN-D4": 44.2, "LC-ωPBE-D3(BJ)": 64.0, "CCSD(T)": 67.3, "ωB97M-V in C-PCM": 66.1}, "energy_without_thermal_terms_by_ωB97M-V_kJ_per_mol": 16.3, "centre": "Si2", "centre's_charge": 1.95, "centre's_neighbours": [{"atoms": "Si2–P5", "group": "PH₂, which leaves", "length_ang": 3.915, "bond_order": 0, "charge": -0.64}, {"atoms": "Si2–O1", "group": "OH", "length_ang": 1.636, "bond_order": 0.75, "charge": -0.92, "hydrogen_bonds_accepted": 0, "angle_from_the_leaving_atom": 156}, {"atoms": "Si2–O3", "group": "OH", "length_ang": 1.626, "bond_order": 0.78, "charge": -0.94, "hydrogen_bonds_accepted": 0, "angle_from_the_leaving_atom": 52}, {"atoms": "Si2–O4", "group": "OH", "length_ang": 1.627, "bond_order": 0.77, "charge": -0.94, "hydrogen_bonds_accepted": 0, "angle_from_the_leaving_atom": 84}, {"atoms": "Si2–O9", "group": "OH", "length_ang": 1.656, "bond_order": 0.69, "charge": -0.88, "hydrogen_bonds_accepted": 1, "angle_from_the_leaving_atom": 83}]}, {"point": "saddle 3", "what": "Between the two ends of its descents, H19 moves from O8 to P5.", "unstable_mode_per_cm": "134i", "that_mode_mostly_changes": ["P5–H19"], "free_energy_at_25_C_kJ_per_mol": {"ωB97M-V": 68.5, "PBE0-D3(BJ)": 61.6, "r²SCAN-D4": 54.8, "LC-ωPBE-D3(BJ)": 74.8, "CCSD(T)": 75.7, "ωB97M-V in C-PCM": 76.7}, "energy_without_thermal_terms_by_ωB97M-V_kJ_per_mol": 21.3, "centre": "Si2", "centre's_charge": 1.95, "centre's_neighbours": [{"atoms": "Si2–P5", "group": "PH₂, which leaves", "length_ang": 3.933, "bond_order": 0, "charge": -0.67}, {"atoms": "Si2–O1", "group": "OH", "length_ang": 1.636, "bond_order": 0.75, "charge": -0.92, "hydrogen_bonds_accepted": 0, "angle_from_the_leaving_atom": 155}, {"atoms": "Si2–O3", "group": "OH", "length_ang": 1.626, "bond_order": 0.78, "charge": -0.94, "hydrogen_bonds_accepted": 0, "angle_from_the_leaving_atom": 52}, {"atoms": "Si2–O4", "group": "OH", "length_ang": 1.625, "bond_order": 0.77, "charge": -0.94, "hydrogen_bonds_accepted": 0, "angle_from_the_leaving_atom": 88}, {"atoms": "Si2–O9", "group": "OH", "length_ang": 1.658, "bond_order": 0.69, "charge": -0.88, "hydrogen_bonds_accepted": 1, "angle_from_the_leaving_atom": 80}], "other_changing_bonds": [{"atoms": "P5–H19", "length_ang": 2.692, "bond_order": 0.05}]}, {"point": "the products' complex", "molecules": "SiH₄O₄ + H₃P + 3 H₂O", "free_energy_at_25_C_kJ_per_mol": {"ωB97M-V": -72.0, "PBE0-D3(BJ)": -62.7, "r²SCAN-D4": -71.3, "LC-ωPBE-D3(BJ)": -64.4, "CCSD(T)": -70.3, "ωB97M-V in C-PCM": -76.3}, "energy_without_thermal_terms_by_ωB97M-V_kJ_per_mol": -111.2, "centre": "Si2", "centre's_charge": 1.94, "centre's_neighbours": [{"atoms": "Si2–P5", "group": "PH₃, which leaves", "length_ang": 4.227, "bond_order": 0, "charge": 0.06}, {"atoms": "Si2–O1", "group": "OH", "length_ang": 1.631, "bond_order": 0.77, "charge": -0.95, "hydrogen_bonds_accepted": 0}, {"atoms": "Si2–O3", "group": "OH", "length_ang": 1.631, "bond_order": 0.76, "charge": -0.94, "hydrogen_bonds_accepted": 0}, {"atoms": "Si2–O4", "group": "OH", "length_ang": 1.636, "bond_order": 0.75, "charge": -0.92, "hydrogen_bonds_accepted": 0}, {"atoms": "Si2–O6", "group": "OH", "length_ang": 1.647, "bond_order": 0.71, "charge": -0.9, "hydrogen_bonds_accepted": 1}], "imaginary_modes_counted_as_real_per_cm": ["23i"]}], "barrier": {"at_25_C_kJ_per_mol": {"ωB97M-V": 86.9, "PBE0-D3(BJ)": 83.0, "r²SCAN-D4": 77.6, "LC-ωPBE-D3(BJ)": 95.8, "CCSD(T)": 94.9, "ωB97M-V in C-PCM": 93.7}, "range_over_the_methods_kJ_per_mol": 18.2, "that_range_as_percent_of_ωB97M-V's_barrier": 21, "by_ωB97M-V_it_runs": "from the separate reactants to saddle 2", "its_parts_by_ωB97M-V_kJ_per_mol": {"energy_in_a_vacuum": 35.5, "the_continuum": -8.0, "zero_point_energy": 10.9, "thermal_enthalpy": -5.0, "minus_T_times_entropy": 53.5}, "the_same_rise_by_the_structures'_B3LYP-D4_kJ_per_mol": 95.9}, "rates": [{"celsius": 25, "barrier_by_ωB97M-V_kJ_per_mol": 86.9, "log10_of_the_rate_per_second_in_pure_water": {"ωB97M-V": -2.4, "PBE0-D3(BJ)": -1.7, "r²SCAN-D4": -0.8, "LC-ωPBE-D3(BJ)": -4.0, "CCSD(T)": -3.8, "ωB97M-V in C-PCM": -3.6}}, {"celsius": 80, "barrier_by_ωB97M-V_kJ_per_mol": 97.4, "log10_of_the_rate_per_second_in_pure_water": {"ωB97M-V": -1.5, "PBE0-D3(BJ)": -1.0, "r²SCAN-D4": -0.1, "LC-ωPBE-D3(BJ)": -2.8, "CCSD(T)": -2.7, "ωB97M-V in C-PCM": -2.5}}, {"celsius": 160, "barrier_by_ωB97M-V_kJ_per_mol": 112.8, "log10_of_the_rate_per_second_in_pure_water": {"ωB97M-V": -0.7, "PBE0-D3(BJ)": -0.2, "r²SCAN-D4": 0.5, "LC-ωPBE-D3(BJ)": -1.7, "CCSD(T)": -1.6, "ωB97M-V in C-PCM": -1.5}}], "another_path": {"mechanism": "direct: no adduct of the new group was found to lie on the path", "points": ["the reactants' complex", {"point": "saddle 4", "what": "Between the two ends of its descents, H11 moves from O3 to O8, H19 moves from O8 to O9 and H21 moves from O9 to P5.", "unstable_mode_per_cm": "1158i", "that_mode_mostly_changes": ["O9–H21", "P5–H21"], "free_energy_at_25_C_kJ_per_mol": {"ωB97M-V": 112.5, "PBE0-D3(BJ)": 93.0, "r²SCAN-D4": 82.7, "LC-ωPBE-D3(BJ)": 102.5, "CCSD(T)": 117.3, "ωB97M-V in C-PCM": 118.2}, "energy_without_thermal_terms_by_ωB97M-V_kJ_per_mol": 62.7, "centre": "Si2", "centre's_charge": 1.67, "centre's_neighbours": [{"atoms": "Si2–P5", "group": "PH₃, which leaves", "length_ang": 2.289, "bond_order": 0.73, "charge": 0.01}, {"atoms": "Si2–O1", "group": "OH", "length_ang": 1.647, "bond_order": 0.72, "charge": -0.94, "hydrogen_bonds_accepted": 0, "angle_from_the_leaving_atom": 103}, {"atoms": "Si2–O3", "group": "O", "length_ang": 1.578, "bond_order": 1.01, "charge": -1.09, "hydrogen_bonds_accepted": 2, "angle_from_the_leaving_atom": 106}, {"atoms": "Si2–O4", "group": "OH", "length_ang": 1.65, "bond_order": 0.73, "charge": -0.91, "hydrogen_bonds_accepted": 0, "angle_from_the_leaving_atom": 111}], "other_changing_bonds": [{"atoms": "P5–H21", "length_ang": 1.652, "bond_order": 0.59}, {"atoms": "O9–H21", "length_ang": 1.305, "bond_order": 0.34}]}, {"point": "intermediate 3", "what": "an intermediate with the bond whole", "molecules": "SiH₅PO₃ + 4 H₂O", "free_energy_at_25_C_kJ_per_mol": {"ωB97M-V": 61.3, "PBE0-D3(BJ)": 52.6, "r²SCAN-D4": 45.2, "LC-ωPBE-D3(BJ)": 52.8, "CCSD(T)": 61.9, "ωB97M-V in C-PCM": 61.1}, "energy_without_thermal_terms_by_ωB97M-V_kJ_per_mol": 16.2, "centre": "Si2", "centre's_charge": 1.72, "centre's_neighbours": [{"atoms": "Si2–P5", "group": "PH₃, which leaves", "length_ang": 2.345, "bond_order": 0.6, "charge": 0.29}, {"atoms": "Si2–O1", "group": "O", "length_ang": 1.57, "bond_order": 1.02, "charge": -1.07, "hydrogen_bonds_accepted": 2, "angle_from_the_leaving_atom": 103}, {"atoms": "Si2–O3", "group": "OH", "length_ang": 1.626, "bond_order": 0.78, "charge": -0.93, "hydrogen_bonds_accepted": 0, "angle_from_the_leaving_atom": 103}, {"atoms": "Si2–O4", "group": "OH", "length_ang": 1.626, "bond_order": 0.78, "charge": -0.93, "hydrogen_bonds_accepted": 0, "angle_from_the_leaving_atom": 103}]}, {"point": "saddle 5", "what": "Between the two ends of its descents, Si2–O6 forms and Si2–P5 breaks.", "unstable_mode_per_cm": "172i", "that_mode_mostly_changes": ["Si2–O6"], "free_energy_at_25_C_kJ_per_mol": {"ωB97M-V": 81.0, "PBE0-D3(BJ)": 82.0, "r²SCAN-D4": 72.0, "LC-ωPBE-D3(BJ)": 78.8, "CCSD(T)": 88.5, "ωB97M-V in C-PCM": 81.0}, "energy_without_thermal_terms_by_ωB97M-V_kJ_per_mol": 33.3, "centre": "Si2", "centre's_charge": 1.72, "centre's_neighbours": [{"atoms": "Si2–P5", "group": "PH₃, which leaves", "length_ang": 2.438, "bond_order": 0.52, "charge": 0.28}, {"atoms": "Si2–O1", "group": "OH", "length_ang": 1.638, "bond_order": 0.74, "charge": -0.94, "hydrogen_bonds_accepted": 0, "angle_from_the_leaving_atom": 95}, {"atoms": "Si2–O3", "group": "O", "length_ang": 1.577, "bond_order": 0.99, "charge": -1.08, "hydrogen_bonds_accepted": 2, "angle_from_the_leaving_atom": 94}, {"atoms": "Si2–O4", "group": "OH", "length_ang": 1.647, "bond_order": 0.74, "charge": -0.91, "hydrogen_bonds_accepted": 0, "angle_from_the_leaving_atom": 90}, {"atoms": "Si2–O6", "group": "OH₂", "length_ang": 2.28, "bond_order": 0.21, "charge": -0.73, "hydrogen_bonds_accepted": 0, "angle_from_the_leaving_atom": 174}]}, "the products' complex"], "barrier_at_25_C_kJ_per_mol": {"ωB97M-V": 112.5, "PBE0-D3(BJ)": 93.0, "r²SCAN-D4": 82.7, "LC-ωPBE-D3(BJ)": 102.5, "CCSD(T)": 117.3, "ωB97M-V in C-PCM": 118.2}}, "net_reaction": {"about": "That bond's reaction with the neutral reagent, between separate molecules in the continuum with no explicit water, each at 1 mol/L but for water, which is pure. Against eight measured equilibria, ωB97M-V's net reactions are 28 kJ/mol (109%) too favourable for the four in which HF replaces a borate's OH, and 6 (47%) off on average for the rest.", "smiles": "O + O[Si](O)(O)P >> O[Si](O)(O)O + P", "free_energy_at_25_C_kJ_per_mol": {"ωB97M-V": -97.9, "PBE0-D3(BJ)": -83.3, "r²SCAN-D4": -94.1, "LC-ωPBE-D3(BJ)": -88.5, "CCSD(T)": -95.8, "ωB97M-V in C-PCM": -103.4}, "energy_without_thermal_terms_by_ωB97M-V_kJ_per_mol": -84.2}, "other_saddles_or_held_points": {"about": "These are the structures' own B3LYP-D4 energies, with no thermal terms, above the reactants' complex. None is on the paths above.", "list": [{"between": ["the reactants' complex", "an adduct"], "is_a_saddle": true, "energy_kJ_per_mol": 83.2, "changing_bonds_ang": ["O–H 1.23", "O–H 1.19", "O–H 1.04", "O–H 1.50"]}, {"between": ["the products' complex", "an adduct"], "is_a_saddle": true, "energy_kJ_per_mol": 91.3, "changing_bonds_ang": ["Si–P 2.92"]}]}, "starts_in_the_search": 8763, "series": ["Si(OH)₃ bound to a dopant, in which what changes is the group that leaves", "Si(OH)₃–PH₂ with each etchant"], "structures_ang": {"the separate cluster": ["O 1.069 0.463 -1.525", "Si 0.269 0.329 -0.095", "O -0.552 1.698 0.315", "O 1.518 0.201 0.961", "P -1.183 -1.387 -0.182", "H 0.553 0.509 -2.344", "H -1.423 1.864 -0.079", "H 1.319 0.126 1.906", "H -0.172 -2.386 -0.179", "H -1.397 -1.416 1.223"], "the reactants' complex": ["O -1.466 -1.917 2.597", "Si -0.856 -1.199 1.247", "O 0.731 -0.901 1.513", "O -1.772 0.148 1.116", "P -1.047 -2.428 -0.638", "O 0.299 0.220 -2.443", "O 2.169 0.229 -0.473", "O -0.981 1.966 -0.709", "O 1.398 2.753 0.330", "H -1.117 -2.785 2.849", "H 1.294 -0.529 0.784", "H -1.529 0.831 0.437", "H -0.445 -3.601 -0.110", "H -2.387 -2.839 -0.409", "H -0.253 0.865 -1.942", "H -0.139 -0.637 -2.290", "H 1.594 0.170 -1.281", "H 3.044 -0.103 -0.727", "H -0.170 2.379 -0.311", "H -1.571 2.696 -0.951", "H 1.382 2.791 1.299", "H 1.821 1.889 0.114"], "saddle 1": ["O -1.941 0.923 -2.492", "Si -0.852 0.083 -1.513", "O -1.771 -1.273 -1.261", "O -0.723 1.084 -0.178", "P 0.945 -0.121 -2.862", "O 2.523 0.111 1.225", "O 0.090 0.718 2.402", "O -0.788 -1.892 2.161", "O 0.557 -1.269 -0.200", "H -1.618 1.729 -2.921", "H -2.633 -1.244 -1.704", "H -1.263 1.887 -0.249", "H 0.802 1.151 -3.480", "H 1.925 0.301 -1.929", "H 2.887 0.883 0.766", "H 1.794 0.467 1.781", "H -0.204 1.441 2.976", "H -0.262 0.920 1.500", "H -0.525 -0.995 2.468", "H -0.308 -2.507 2.736", "H 0.052 -1.610 0.575", "H 1.315 -0.785 0.201"], "intermediate 1": ["O 0.140 -0.033 -1.416", "Si 0.098 1.267 -0.339", "O -1.377 1.634 0.366", "O 0.060 2.420 -1.624", "P 2.077 1.935 0.571", "O -2.080 -1.601 1.299", "O 0.136 -0.138 1.070", "O 2.019 -2.000 0.687", "O -1.598 -2.156 -1.322", "H 0.194 0.260 -2.339", "H -1.845 2.345 -0.096", "H 0.189 3.341 -1.359", "H 1.963 3.317 0.270", "H 1.650 2.054 1.918", "H -2.042 -1.890 0.352", "H -2.886 -1.067 1.371", "H -0.725 -0.637 1.200", "H 0.842 -0.830 0.941", "H 2.516 -1.806 -0.124", "H 2.689 -2.012 1.389", "H -0.931 -1.429 -1.388", "H -1.091 -2.975 -1.429"], "saddle 2": ["O -0.946 2.518 0.937", "Si -0.303 1.120 0.340", "O -1.193 0.276 -0.787", "O -0.600 0.128 1.683", "P 0.401 2.823 -2.002", "O 2.510 -1.579 0.879", "O 1.341 0.873 0.350", "O 0.124 -2.328 1.413", "O -1.058 -2.480 -0.853", "H -0.953 3.242 0.291", "H -1.193 0.704 -1.660", "H -1.476 0.216 2.089", "H -0.540 2.284 -2.932", "H -0.427 3.940 -1.677", "H 2.212 -0.667 0.643", "H 2.895 -1.945 0.068", "H -0.205 -1.382 1.630", "H 1.782 1.350 -0.373", "H -0.344 -2.532 0.519", "H 1.118 -2.178 1.196", "H -1.205 -1.504 -0.920", "H -1.942 -2.878 -0.833"], "intermediate 2": ["O 2.973 1.379 -1.646", "Si 1.555 1.123 -0.872", "O 0.969 2.623 -0.642", "O 1.844 0.250 0.469", "P -1.726 2.163 0.995", "O -0.343 -0.480 1.968", "O -0.114 -2.396 -1.459", "O -1.183 -2.534 0.782", "O 0.504 0.210 -1.771", "H 3.534 0.618 -1.856", "H 0.073 2.671 -0.192", "H 1.092 -0.035 1.043", "H -2.222 3.058 1.984", "H -2.976 1.995 0.335", "H 0.157 -1.451 -1.601", "H -0.270 -0.550 2.934", "H 0.707 -2.914 -1.482", "H -0.924 0.343 1.779", "H -2.150 -2.492 0.675", "H -0.734 -2.492 -0.185", "H -0.878 -1.685 1.312", "H 0.112 0.597 -2.569"], "saddle 3": ["O 3.017 1.604 -1.594", "Si 1.651 1.104 -0.846", "O 0.891 2.487 -0.453", "O 2.057 0.138 0.396", "P -1.862 1.563 0.861", "O 0.129 -0.592 2.195", "O -0.516 -2.176 -1.395", "O -1.599 -1.910 0.808", "O 0.713 0.175 -1.848", "H 3.640 0.938 -1.922", "H -0.031 2.389 -0.063", "H 1.384 -0.149 1.061", "H -2.959 2.324 1.353", "H -2.582 0.998 -0.233", "H -0.012 -1.338 -1.573", "H 0.304 -0.682 3.146", "H 0.144 -2.889 -1.375", "H -0.512 0.167 2.087", "H -2.171 -1.108 0.739", "H -1.131 -2.045 -0.161", "H -0.864 -1.598 1.437", "H 0.309 0.599 -2.622"], "the products' complex": ["O 0.401 -1.793 -0.057", "Si -0.872 -1.026 -0.728", "O -0.561 -0.474 -2.231", "O -2.136 -2.063 -0.779", "P -1.385 -0.467 3.431", "O -1.346 0.268 0.175", "O 1.504 1.304 -2.079", "O 0.006 2.671 -0.281", "O 2.744 -0.496 -0.398", "H 1.296 -1.367 -0.147", "H 1.888 1.814 -2.807", "H -2.001 -2.942 -1.164", "H -2.176 0.168 4.421", "H -1.721 -1.794 3.801", "H -0.551 1.883 -0.085", "H -1.406 0.129 1.147", "H 0.189 0.165 -2.327", "H -0.168 -0.415 4.156", "H 1.036 1.953 -1.491", "H -0.607 3.328 -0.645", "H 2.457 0.184 -1.053", "H 3.408 -1.031 -0.860"], "saddle 4": ["O 0.473 -0.671 -2.132", "Si -0.605 0.465 -1.619", "O -0.087 1.538 -0.585", "O -1.229 1.011 -3.045", "P -2.147 -0.789 -0.485", "O 1.730 -1.501 0.214", "O 2.430 1.110 0.245", "O -0.502 1.270 2.044", "O -0.453 -1.378 1.829", "H 0.987 -1.102 -1.411", "H -0.357 1.423 1.063", "H -1.806 1.789 -3.010", "H -2.687 -1.784 -1.321", "H -3.268 0.010 -0.195", "H 2.139 -0.601 0.327", "H 2.453 -2.142 0.283", "H 2.508 1.514 1.121", "H 1.511 1.348 -0.072", "H -0.404 -0.404 2.075", "H 0.239 1.713 2.485", "H -1.321 -1.277 0.861", "H 0.393 -1.542 1.328"], "intermediate 3": ["O -0.491 -0.678 0.240", "Si 0.905 0.040 0.259", "O 1.495 0.614 1.661", "O 2.166 -0.633 -0.518", "P 0.513 1.993 -0.978", "O 1.497 -2.015 -2.708", "O -2.315 0.091 2.012", "O -1.103 -2.118 -1.908", "O -0.371 1.376 3.422", "H -1.676 -0.208 1.300", "H 0.840 0.911 2.356", "H 1.973 -1.167 -1.340", "H 0.056 1.740 -2.282", "H 1.605 2.858 -1.157", "H 0.529 -2.133 -2.523", "H 1.865 -2.912 -2.728", "H -1.162 0.942 3.006", "H -2.933 0.690 1.567", "H -1.701 -1.591 -2.458", "H -0.934 -1.561 -1.092", "H -0.274 0.954 4.289", "H -0.485 2.809 -0.420"], "saddle 5": ["O 0.650 0.379 1.604", "Si -0.017 -0.811 0.698", "O -0.612 -0.541 -0.738", "O -0.243 -2.200 1.553", "P 2.110 -1.656 -0.142", "O -2.012 -0.226 1.634", "O 0.509 1.406 -2.150", "O -3.072 0.369 -0.796", "O 1.556 2.451 0.138", "H 0.976 1.183 1.112", "H 1.179 1.014 -2.729", "H -1.068 -2.242 2.061", "H 2.038 -2.755 -1.018", "H 2.792 -0.710 -0.927", "H -2.599 0.065 0.891", "H -1.906 0.549 2.209", "H 0.090 0.631 -1.668", "H 3.117 -2.065 0.754", "H -2.146 -0.004 -0.918", "H -3.673 -0.306 -1.145", "H 1.214 2.175 -0.752", "H 1.117 3.294 0.330"]}, "run_times": ["search by a learned potential (OrbMol-v2) plus a model of solvation, 2 runs (12 to 22 atoms): 287 to 1,115 s each on 16 vCPUs (AMD EPYC).", "convergence of saddles, with the descents to their ends, by B3LYP-D4 in C-PCM water, in PySCF, 8 runs (22 atoms): 247 to 873 s each on 8 vCPUs (AMD EPYC, Intel Xeon).", "relaxation of the lowest candidates by B3LYP-D4 in C-PCM water, in PySCF, 7 runs (22 atoms): 29 to 2,309 s each on 8 vCPUs (AMD EPYC, Intel Xeon).", "vibrations by B3LYP-D4 in C-PCM water, in PySCF, 10 runs (22 atoms): 326 to 625 s each on 16 vCPUs (AMD EPYC, Intel Xeon).", "def2-TZVPD single points in PySCF, in four functionals in SMD water, and in ωB97M-V also in C-PCM and a vacuum, 17 runs (3 to 22 atoms): 18 to 551 s each on 4 vCPUs (AMD EPYC, Intel Xeon).", "search by a learned potential (OrbMol-v2) plus a model of solvation, 4 runs (3 to 10 atoms): 10 to 208 s each on 4 vCPUs (AMD EPYC).", "relaxation of the lowest candidates by B3LYP-D4 in C-PCM water, in PySCF, 5 runs (3 to 12 atoms): 14 to 133 s each on 4 vCPUs (AMD EPYC, Intel Xeon).", "vibrations by B3LYP-D4 in C-PCM water, in PySCF, 5 runs (3 to 12 atoms): 7 to 235 s each on 4 vCPUs (AMD EPYC, Intel Xeon)."]}